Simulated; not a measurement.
{"formula": "CsHIBr", "space_group": "Pm", "property": "band gap", "method": {"name": "HSE06, without phonons or spin–orbit coupling, but for the values that name the coupling", "program": "dft"}, "notes": ["The change that spin–orbit coupling makes to the gap is from HSE06 made self-consistent with it.", "Coordinates of k are in the reciprocal axes of the conventional cell."], "structure": {"cell": {"a": 5.638, "b": 4.89, "c": 6.038, "beta": 100.1}, "sites": [["Cs", "1a", 0, 0, 0], ["H", "1b", 0.3057, 0.5, 0.7524], ["I", "1b", 0.0186, 0.5, 0.4998], ["Br", "1b", 0.5005, 0.5, 0.984]], "relaxed_in": "r²SCAN+rVV10", "starting_structure": "a calculated one from the Alexandria database"}, "values": {"band_gap_eV": 4.95, "gap_type": "indirect", "valence_top_at": "zone-boundary point k = (0.5, 0.5, −0.5)", "conduction_bottom_at": "Γ", "least_direct_gap_eV": 5.01, "least_direct_gap_at": "Γ", "band_gap_with_spin_orbit_eV": 4.77, "gap_type_with_spin_orbit": "direct, or nearly so", "least_direct_gap_with_spin_orbit_eV": 4.77}, "ground_state": {"method": "r²SCAN+rVV10", "program": "dft", "energy_above_hull_meV_per_atom": 53, "band_gap_eV": 4.42, "band_gap_with_spin_orbit_eV": 4.24, "magnetic_order": "none"}, "notes_on_the_results": {"on_the_method": {"known_error": "In our tests on ten ionic halides to which it gave 4 to 6 eV, HSE06 was 1.1 to 2.6 eV narrower than the measured band gap."}}, "run_times": {"this_property": ["HSE06 single point with band energies, 2 runs (4 atoms): 5 s (24 k-points, bands at 1 k-point) and 8 s (36 k-points, bands at 5 k-points) on 16 vCPUs (Intel Xeon).", "HSE06+SOC single point with band energies (4 atoms, 24 k-points, bands at 1 k-point): 41 s on 16 vCPUs (Intel Xeon).", "Together these used 14 vCPU-minutes."]}}